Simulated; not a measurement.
{"formula": "Os", "space_group": "P6_3/mmc", "property": "sound speeds, the Debye temperature, and rough estimates of the thermal conductivity", "method": {"name": "Christoffel's equation for sound, starting from the crystal as relaxed in r²SCAN+D4", "program": "dft", "run_in": "r²SCAN+D4", "by_quantity": ["Debye temperature, longitudinal speed of sound, transverse speed of sound: r²SCAN+D4, from the elastic constants"], "in_general": "The elastic constants, from strained cells in the ground state's own method, give the speeds and the Debye temperature. Cahill's model gives the conductivity of a glass, and Slack's formula a rough one for the crystal, with no scattering calculated and the anharmonicity guessed from Poisson's ratio. In our test on 51 measured crystals, with r²SCAN's elastic constants, Slack's was typically off by a factor of 2.6, either way. The ground state's own program gives the stresses. Our own scripts fit the elastic constants to them, and apply the published formulas."}, "values": {"longitudinal_sound_speed_of_a_polycrystal_in_km/s": 6.01, "shear_sound_speed_of_a_polycrystal_in_km/s": 3.55, "Debye_mean_of_the_sound_speeds_in_km/s": 3.93, "highest_sound_speed_in_any_direction_in_km/s": 6.31, "lowest_sound_speed_in_any_direction_in_km/s": 3.5, "acoustic_impedance_of_a_polycrystal_in_MRayl": 136.1, "Debye_temperature_from_the_elastic_constants_in_K": 486, "least_lattice_thermal_conductivity_at_300_K_by_Cahill's_model_in_W/(m_K)": 1.08, "lattice_thermal_conductivity_at_300_K_by_Slack's_formula_in_W/(m_K)": null}, "structure": {"cell": {"a": 2.733, "c": 4.311}, "sites": [["Os", "2c", "1/3", "2/3", 0.25]], "relaxed_in": "r²SCAN+D4", "starting_structure": "a measured one from the Crystallography Open Database"}, "notes_on_the_results": {"notes": ["Sound, from the elastic constants by the DFT code's r²SCAN+D4: in a polycrystal 6.01 km/s lengthwise and 3.55 in shear, from a bulk modulus of 437 GPa, a shear modulus of 285 GPa and a density of 22.65 g/cm³. Its acoustic impedance is 136.1 MRayl.", "The three waves' speeds in km/s are 5.94, 3.50 and 3.50 along a; 6.31, 3.50 and 3.50 along c. Over all directions they range from 3.50 to 6.31.", "Debye temperature: 486 K, from a mean speed of 3.93 km/s, which is over the single crystal's directions and weights the slowest waves most.", "Cahill's model gives 1.08 W/(m K) at 300 K for the conductivity that its lattice would have as a glass, which is roughly the least that it could have.", "In r²SCAN+D4 it is a metal, whose electrons carry and scatter heat, so Slack's estimate is left out.", "A scan of these strained cells with the program dftd4 found no sharp step in D4."]}, "run_times": {"this_calculation": ["r²SCAN+D4 relaxation in a fixed cell for the elastic constants, 5 runs (2 atoms, 17,100 k-points): from 4 s (1 step) to 38 s (3 steps) on 16 vCPUs, summing to 89 s.", "dftd4, D4 dispersion coefficients under strain (2 atoms): 1 s on 4 vCPUs (Intel Xeon).", "Together these used 24 vCPU-minutes."]}}